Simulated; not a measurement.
{"material": "amorphous SiO₂/largely crystalline HfO₂ with an oxide layer of 50% B and 50% P", "family": "dipole layers between amorphous silica and largely crystalline hafnia", "design": {"dopant": "P", "codopant": "B", "share": 50}, "added_cations_1e14_per_cm2": {"B": 3.63, "P": 3.63}, "method": "Learned potentials made this structure. NEP89 quenched the two films, and PET-MAD relaxed them, and then, with every mass set to 25 u, melted the middle of the stack at 5000 K, held it at 3200 K for 4.5 ps, cooled it to 1400 K in 9 ps and then to 100 K, and relaxed it. r²SCAN at 500 eV (PAW, Γ point, dipole correction) then relaxed it for up to 12 steps, towards 0.12 eV/Å. Atoms tagged 0 stayed where the potentials put them, and those tagged 2 moved as one body. The undoped stacks' and crystalline oxides' values were calculated beforehand in the DFT code, with the same PAW files. A threshold shift is the vacuum step of a blank, which is the same stack with a layer of HfO₂, less this stack's. In trials with P alone, no chain of bonds joined the silica to the hafnia in 3 of 16 cells. The shift of such a cell is that of two separate faces with the oxide between them, and not of a bonded gate stack.", "check_against_measurements": "This method missed its check: for six elements, differences between mean shifts were 0.32 V off, where 0.25 was allowed and predicting no change gives 0.44. That supports a large change's direction, and not its size. The other quantities are unchecked. No measured shift was compared for B. No measured shift was compared for P.", "limits": "There is no silicon channel, gate metal or fixed charge, and the layer was put at the interface by hand. The potentials have no explicit long-range electrostatics. PET-MAD's energies favour large dipoles more than r²SCAN's do, so it probably exaggerates differences between layers. The slab's free faces can set its gap. The melt's height is fixed by an assumed volume for each oxide, which the added thickness mostly repeats.", "note": "This is one small glass. Its step scatters from glass to glass by 0.6 to 1.2 V, depending on the layer, so only the mean of many is a prediction. A state's shares are as the DFT code divides it among the atoms, and another division would give other shares.", "zero_of_the_shifts": "The blank only adds HfO₂ to HfO₂, which should shift nothing, yet its vacuum step lies 0.26 ± 0.05 V from that of the stack with no layer, for an unknown cause. So the zero of these shifts is unsure by about that much, and those from the blank were mostly more negative than the measured ones.", "threshold_shift_of_all_cells_V": {"mean": -0.343, "standard_error": 0.113, "cells": 126, "mean_from_the_stack_with_no_layer": -0.078}, "r2SCAN": {"vacuum_step_hafnia_less_silica_eV": -1.452, "slab_gap_eV": 4.35, "highest_filled_state_shares": {"O": 0.96, "Si": 0.0, "Hf": 0.04, "B": 0.0, "P": 0.0}, "lowest_empty_state_shares": {"O": 0.42, "Si": 0.0, "Hf": 0.56, "B": 0.01, "P": 0.01}, "threshold_shift_V": -0.41, "largest_force_left_eV_per_angstrom": 0.092, "dopants": {"B": {"effective_coordination_number": 2.93, "oxygen_bond_angstrom": 1.368, "share_of_its_oxygens_on_Si": 0.25, "share_of_its_oxygens_on_Hf": 0.5}, "P": {"effective_coordination_number": 3.98, "oxygen_bond_angstrom": 1.538, "share_of_its_oxygens_on_Si": 0.06, "share_of_its_oxygens_on_Hf": 0.75}}, "Si_O_Si_bridges": 46, "oxygens_on_one_Si": 4, "O_O_bonds": 0}, "structure_from_the_learned_potentials": {"cell_angstrom": [10.5, 10.5, 29.0], "elements": "O O O O Si O Si O O O O O Si O O Si Si Si O Si Si O O O Si O Si O O Si O O O Si O O O O O Si Si O O Si O O O O O Si Si O O O O O O Si Si O Si O O O Si Si O O Si O O Si O Hf Hf O O O O O O O O O O O O Hf O O Hf Hf O O O Hf Hf O O Hf O Hf Hf O Hf Hf Hf Hf O O Hf O Hf O O O O O O O O O O Hf O O O O Hf Hf Hf Hf O O O O Hf O Hf O O Hf O O O O B O O O O O O O P O P O P O B O B O O B O P", "tags": "010011110010000101000110111100010010000011101100100010111111000110101101212112222211122112221222111211121121112222121111211121222112122222212111111111111111111111111111", "positions_angstrom": [[7.958, 3.794, 7.39], [6.071, 8.502, 9.815], [5.118, 6.359, 5.089], [9.864, 5.05, 5.839], [2.885, 9.727, 9.271], [0.72, 2.871, 9.423], [3.412, 4.433, 10.7], [6.427, 10.027, 11.897], [9.252, 0.925, 7.541], [0.346, 1.408, 5.408], [4.834, 3.981, 11.343], [6.62, 9.999, 7.403], [1.799, 3.466, 8.352], [5.679, 4.941, 7.178], [5.818, 0.955, 5.23], [0.229, 7.555, 11.77], [1.825, 1.175, 6.085], [6.012, 8.5, 11.456], [1.164, 7.209, 6.296], [4.845, 2.131, 5.781], [5.746, 4.946, 5.546], [6.487, 3.61, 9.443], [6.804, 2.196, 11.636], [1.703, 10.051, 6.091], [0.939, 1.418, 10.136], [4.589, 7.946, 12.079], [8.074, 6.288, 11.49], [7.395, 4.814, 11.64], [5.318, 7.782, 7.419], [0.31, 5.913, 6.87], [3.46, 8.271, 5.744], [2.236, 3.877, 11.642], [8.858, 8.914, 8.57], [5.643, 9.071, 8.352], [2.844, 8.78, 10.551], [2.117, 8.838, 8.17], [7.311, 4.863, 5.081], [4.976, 3.59, 5.029], [1.847, 2.175, 7.373], [2.095, 8.552, 6.571], [9.388, 7.478, 9.136], [10.369, 9.021, 12.336], [7.787, 0.513, 9.851], [9.296, 1.217, 5.911], [9.558, 6.477, 12.184], [3.154, 3.862, 9.175], [4.357, 10.012, 8.67], [9.771, 6.56, 7.896], [8.252, 6.625, 9.909], [6.4, 3.652, 7.862], [5.002, 7.804, 5.819], [8.697, 2.614, 5.335], [0.153, 7.657, 10.144], [8.28, 0.032, 5.362], [10.313, 0.317, 9.801], [8.826, 0.658, 12.354], [3.414, 6.064, 10.629], [9.01, 0.029, 8.88], [7.46, 0.722, 11.441], [1.76, 7.214, 12.248], [6.719, 10.214, 5.766], [3.318, 1.574, 5.508], [5.481, 2.404, 7.291], [0.972, 1.832, 11.697], [9.809, 10.216, 13.23], [8.514, 4.124, 5.893], [2.312, 0.678, 9.678], [6.064, 8.851, 5.141], [6.397, 3.658, 11.045], [7.1, 7.458, 12.056], [1.253, 4.799, 7.603], [3.163, 7.462, 11.41], [6.245, 2.441, 22.147], [6.141, 7.743, 18.517], [7.71, 2.439, 23.54], [4.883, 6.053, 18.495], [10.213, 0.794, 20.309], [0.992, 5.942, 22.15], [0.992, 9.446, 22.147], [0.995, 2.445, 22.157], [8.968, 9.455, 21.949], [3.756, 7.695, 23.906], [0.739, 0.843, 16.467], [6.029, 0.342, 16.274], [1.0, 3.917, 16.635], [6.562, 4.187, 23.969], [3.719, 9.456, 21.951], [0.728, 0.955, 18.518], [7.299, 1.894, 17.837], [3.754, 4.193, 23.917], [5.132, 7.69, 22.44], [7.715, 5.938, 23.539], [7.705, 6.476, 18.012], [1.317, 7.694, 23.959], [8.97, 2.442, 21.958], [5.126, 0.692, 22.439], [5.927, 3.625, 18.201], [5.956, 7.352, 16.434], [4.572, 9.12, 17.987], [10.376, 0.695, 22.442], [10.064, 5.859, 18.142], [9.155, 6.568, 16.41], [3.635, 9.299, 19.866], [6.568, 7.69, 23.965], [1.127, 4.4, 14.722], [4.105, 0.268, 17.001], [7.715, 9.443, 23.536], [3.715, 2.218, 19.798], [4.631, 0.557, 20.365], [7.663, 0.804, 20.218], [2.464, 5.942, 23.536], [6.242, 9.441, 22.15], [2.463, 2.443, 23.544], [9.002, 4.194, 23.913], [1.82, 2.608, 19.301], [1.31, 0.692, 23.968], [3.93, 4.051, 17.52], [4.744, 1.878, 18.008], [10.209, 7.67, 20.247], [5.012, 3.689, 20.026], [9.002, 0.691, 23.914], [2.834, 0.145, 15.407], [10.042, 4.282, 20.279], [8.744, 5.991, 19.718], [6.559, 0.692, 23.965], [10.439, 9.426, 18.726], [3.752, 0.695, 23.913], [1.314, 4.196, 23.971], [10.38, 7.694, 22.437], [8.672, 2.481, 19.886], [8.624, 9.636, 19.936], [10.378, 4.191, 22.445], [1.912, 8.355, 19.603], [8.969, 5.944, 21.953], [9.006, 7.696, 23.906], [3.722, 5.939, 21.953], [2.463, 9.446, 23.534], [3.719, 2.447, 21.958], [5.127, 4.188, 22.444], [7.642, 7.853, 19.996], [6.243, 5.938, 22.154], [0.782, 4.232, 18.499], [5.025, 7.952, 20.257], [6.32, 4.726, 16.542], [2.365, 5.604, 18.662], [8.885, 9.598, 14.397], [0.589, 8.442, 19.484], [0.633, 0.323, 14.028], [5.095, 5.828, 14.704], [2.698, 0.326, 18.55], [2.866, 5.26, 14.329], [10.459, 5.938, 15.147], [1.908, 2.349, 14.741], [8.533, 0.312, 16.378], [7.231, 0.49, 17.206], [7.241, 9.771, 18.188], [3.62, 5.51, 17.818], [9.205, 8.517, 16.453], [6.272, 6.042, 15.723], [3.405, 6.231, 16.431], [8.904, 9.598, 15.738], [7.574, 4.163, 19.401], [3.771, 5.759, 15.137], [9.937, 2.502, 18.326], [7.639, 6.144, 15.058], [1.162, 3.143, 12.121], [0.349, 3.7, 13.032], [1.52, 0.963, 15.149]]}, "structure_after_r2SCAN": {"cell_angstrom": [10.5, 10.5, 29.0], "elements": "O O O O Si O Si O O O O O Si O O Si Si Si O Si Si O O O Si O Si O O Si O O O Si O O O O O Si Si O O Si O O O O O Si Si O O O O O O Si Si O Si O O O Si Si O O Si O O Si O Hf Hf O O O O O O O O O O O O Hf O O Hf Hf O O O Hf Hf O O Hf O Hf Hf O Hf Hf Hf Hf O O Hf O Hf O O O O O O O O O O Hf O O O O Hf Hf Hf Hf O O O O Hf O Hf O O Hf O O O O B O O O O O O O P O P O P O B O B O O B O P", "tags": "010011110010000101000110111100010010000011101100100010111111000110101101212112222211122112221222111211121121112222121111211121222112122222212111111111111111111111111111", "positions_angstrom": [[7.958, 3.794, 7.39], [6.06, 8.471, 9.802], [5.118, 6.359, 5.089], [9.864, 5.05, 5.839], [2.882, 9.734, 9.267], [0.711, 2.865, 9.418], [3.342, 4.436, 10.733], [6.291, 10.035, 11.844], [9.252, 0.925, 7.541], [0.346, 1.408, 5.408], [4.776, 3.993, 11.356], [6.62, 9.999, 7.403], [1.799, 3.466, 8.352], [5.679, 4.941, 7.178], [5.818, 0.955, 5.23], [0.158, 7.53, 11.806], [1.825, 1.175, 6.085], [5.968, 8.482, 11.438], [1.164, 7.209, 6.296], [4.845, 2.131, 5.781], [5.746, 4.946, 5.546], [6.452, 3.63, 9.443], [6.727, 2.196, 11.613], [1.703, 10.051, 6.091], [0.927, 1.416, 10.148], [4.563, 7.894, 12.057], [8.037, 6.276, 11.475], [7.318, 4.827, 11.641], [5.318, 7.782, 7.419], [0.31, 5.913, 6.87], [3.46, 8.271, 5.744], [2.171, 3.914, 11.699], [8.858, 8.914, 8.57], [5.643, 9.071, 8.352], [2.837, 8.797, 10.552], [2.117, 8.838, 8.17], [7.311, 4.863, 5.081], [4.976, 3.59, 5.029], [1.847, 2.175, 7.373], [2.095, 8.552, 6.571], [9.369, 7.474, 9.138], [10.169, 8.909, 12.484], [7.739, 0.506, 9.825], [9.296, 1.217, 5.911], [9.526, 6.394, 12.168], [3.13, 3.852, 9.207], [4.357, 10.012, 8.67], [9.771, 6.56, 7.896], [8.232, 6.609, 9.897], [6.4, 3.652, 7.862], [5.002, 7.804, 5.819], [8.697, 2.614, 5.335], [0.098, 7.691, 10.185], [8.28, 0.032, 5.362], [10.279, 0.33, 9.826], [8.665, 0.578, 12.349], [3.322, 6.064, 10.624], [8.993, 0.032, 8.883], [7.344, 0.711, 11.399], [1.71, 7.272, 12.257], [6.719, 10.214, 5.766], [3.318, 1.574, 5.508], [5.481, 2.404, 7.291], [0.996, 1.821, 11.707], [9.48, 10.083, 13.315], [8.514, 4.124, 5.893], [2.289, 0.675, 9.66], [6.064, 8.851, 5.141], [6.331, 3.668, 11.04], [7.109, 7.491, 12.036], [1.253, 4.799, 7.603], [3.112, 7.468, 11.405], [5.41, 2.293, 22.354], [5.34, 7.582, 18.757], [6.874, 2.29, 23.747], [4.157, 5.832, 18.754], [9.423, 0.639, 20.495], [0.156, 5.793, 22.358], [0.157, 9.298, 22.354], [0.159, 2.296, 22.364], [8.132, 9.306, 22.157], [2.921, 7.547, 24.113], [0.059, 0.691, 16.629], [5.296, 0.18, 16.459], [0.315, 3.818, 16.863], [5.727, 4.038, 24.176], [2.884, 9.307, 22.158], [-0.024, 0.813, 18.7], [6.618, 1.726, 17.966], [2.919, 4.045, 24.124], [4.297, 7.541, 22.648], [6.879, 5.79, 23.746], [6.939, 6.344, 18.195], [0.482, 7.546, 24.166], [8.135, 2.294, 22.165], [4.291, 0.543, 22.646], [5.157, 3.495, 18.408], [5.126, 7.224, 16.693], [3.859, 8.997, 18.258], [9.541, 0.546, 22.649], [9.294, 5.719, 18.33], [8.353, 6.414, 16.581], [2.833, 9.15, 20.085], [5.732, 7.541, 24.172], [0.389, 4.235, 14.896], [3.428, 0.135, 17.259], [6.879, 9.295, 23.743], [2.937, 2.072, 20.012], [3.828, 0.403, 20.589], [6.872, 0.658, 20.395], [1.629, 5.793, 23.743], [5.406, 9.292, 22.358], [1.628, 2.294, 23.752], [8.167, 4.045, 24.12], [1.042, 2.455, 19.512], [0.475, 0.543, 24.176], [3.149, 3.895, 17.715], [4.046, 1.74, 18.258], [9.398, 7.55, 20.439], [4.224, 3.544, 20.233], [8.166, 0.542, 24.122], [2.23, 0.049, 15.65], [9.238, 4.128, 20.483], [7.966, 5.839, 19.899], [5.724, 0.543, 24.172], [9.634, 9.285, 18.89], [2.917, 0.546, 24.12], [0.478, 4.047, 24.178], [9.544, 7.546, 22.645], [7.908, 2.319, 20.064], [7.828, 9.488, 20.127], [9.543, 4.043, 22.652], [1.102, 8.234, 19.788], [8.134, 5.796, 22.161], [8.171, 7.547, 24.114], [2.886, 5.791, 22.16], [1.628, 9.298, 23.742], [2.884, 2.298, 22.166], [4.291, 4.04, 22.652], [6.833, 7.704, 20.208], [5.408, 5.789, 22.361], [0.019, 4.095, 18.702], [4.19, 7.775, 20.476], [5.541, 4.601, 16.739], [1.628, 5.423, 18.969], [8.462, 9.539, 14.434], [-0.222, 8.311, 19.662], [0.206, 0.272, 14.157], [4.247, 5.736, 14.965], [1.956, 0.202, 18.768], [1.979, 5.338, 14.63], [9.495, 5.572, 15.286], [1.311, 2.282, 15.058], [7.781, 0.153, 16.395], [6.547, 0.328, 17.326], [6.592, 9.617, 18.313], [2.856, 5.338, 18.088], [8.492, 8.356, 16.465], [5.456, 5.934, 15.954], [2.625, 6.143, 16.76], [8.267, 9.473, 15.766], [6.805, 4.008, 19.582], [2.94, 5.729, 15.438], [9.192, 2.345, 18.504], [6.79, 6.08, 15.248], [1.106, 3.141, 12.14], [0.206, 3.647, 12.998], [0.938, 0.871, 15.381]]}, "run_times": ["melt and quench of 2 cells with the learned potential PET-MAD, 64 runs (168 atoms): 2,124 to 6,098 s each on 4 vCPUs (AMD EPYC, Intel Xeon).", "r²SCAN relaxation, 128 runs (168 atoms): 118 to 1,279 s each on 16 vCPUs (AMD EPYC, Intel Xeon).", "HSE06 single point, 4 runs (168 atoms): 417 to 1,063 s each on 16 vCPUs (AMD EPYC, Intel Xeon)."]}